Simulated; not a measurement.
{"formula": "GaSnIrS2", "space_group": "Cm", "property": "dielectric response", "method": {"name": "r²SCAN perturbation theory, at 0 K", "program": "dft", "known_error": "In our tests against measurements, in r²SCAN, electronic permittivities over 5, in transition metals' compounds, were typically 16% too high (12 crystals), and static ones under 20 in those compounds were 13% off (10, mostly measured at room temperature)."}, "notes": ["In our tests on crystals that have gaps under 1.5 eV and no Pb or Bi, the electronic permittivity was up to 40% off.", "The indices and the reflectance, at normal incidence, hold well below the gap and above the vibrations, and the polarisability is by Clausius and Mossotti's relation. A single permittivity is a mean over directions, and the single index and the reflectance follow from the mean electronic permittivity. The principal indices are listed lowest first, and the birefringence is their spread.", "Tensors have x along a and y in the plane of a and b, and a Born tensor is that of the atom at its site's listed position, with a row for each direction of the field. An element's sites are numbered in the structure's order.", "The listed frequencies are harmonic, at Γ and transverse, with each degenerate set given once. Stability away from Γ wasn't calculated.", "The static permittivity is for a cell that keeps its shape, so it leaves out any part from a piezoelectric strain.", "The values leave out spin–orbit coupling."], "caution": "Some of these results are doubtful; see the notes after them.", "values": {"static_permittivity": 16.2, "electronic_permittivity": 11.5, "ionic_permittivity": 4.69, "refractive_index": 3.39, "principal_refractive_indices": [3.274, 3.353, 3.529], "birefringence": 0.256, "reflectance_below_the_gap": 0.296, "electronic_polarisability_Å3_per_formula_unit": 18.5, "static_permittivity_tensor": [[14.8, 0, -0.1], [0, 18.5, 0], [-0.1, 0, 15.2]], "electronic_permittivity_tensor": [[11.2, 0, 0.2], [0, 12.5, 0], [0.2, 0, 10.8]], "born_charges_e": [{"site": "Ga", "mean": 2.67, "tensor": [[2.88, 0, 0], [0, 2.62, 0], [0.11, 0, 2.52]]}, {"site": "Sn", "mean": 3.41, "tensor": [[3.55, 0, -0.57], [0, 2.96, 0], [-0.38, 0, 3.73]]}, {"site": "Ir", "mean": -2.26, "tensor": [[-2.63, 0, 0.28], [0, -1.4, 0], [0.3, 0, -2.76]]}, {"site": "S1", "mean": -1.79, "tensor": [[-1.68, 0, 0.23], [0, -2.03, 0], [0.31, 0, -1.65]]}, {"site": "S2", "mean": -2.04, "tensor": [[-2.12, 0, 0.06], [0, -2.14, 0], [-0.34, 0, -1.84]]}], "infrared_active_frequencies_cm-1": [105, 139, 150, 197, 200, 214, 235, 247, 274, 312, 334, 344], "permittivity_that_each_adds": [0.24, 0.59, 0.29, 0.44, 1.77, 0.01, 0.07, 0.01, 0.62, 0.25, 0.24, 0.16], "other_optical_frequencies_cm-1": [], "highest_polar_longitudinal_frequency_cm-1": 360}, "structure": {"cell": {"a": 10.535, "b": 3.922, "c": 5.101, "beta": 108.94}, "sites": [["Ga", "2a", 0, 0, 0], ["Sn", "2a", 0.3421, 0, 0.4406], ["Ir", "2a", 0.7737, 0, 0.6862], ["S", "2a", 0.2074, 0, 0.926], ["S", "2a", 0.5556, 0, 0.3176]], "relaxed_in": "r²SCAN", "starting_structure": "a calculated one from the Alexandria database"}, "ground_state": {"method": "r²SCAN", "program": "dft", "energy_above_hull_meV_per_atom": 76, "magnetic_order": "none"}, "notes_on_the_results": {"notes": ["The k-mesh may be coarse for the vibrations. It wasn't refined further, since a small error in their forces would change the static permittivity by under 4%.", "The least direct gap is only 0.96 eV in r²SCAN, whose gaps are usually too narrow, so the electronic permittivity and the figures that grow with it may be too large. In our tests r²SCAN's ε∞ was 7% above measurement in GaAs, but 29% in Cu₂O, whose band edge has d states.", "Of the 4.69 that the ions add to the mean permittivity, 1.77 comes from the vibration at 200 cm⁻¹ (kinetic energy 73% S, 17% Sn and 10% Ga), 0.62 from that at 274 cm⁻¹ (76% S and 14% Ga) and 0.59 from that at 139 cm⁻¹ (68% Sn and 23% Ir). The lowest vibration that adds 0.1 or more is at 105 cm⁻¹ (72% Ga and 14% Ir), and adds 0.24. The polar vibrations' mean frequency, weighted by what each adds and taken over inverse squares, is 185 cm⁻¹.", "The lowest optical vibration's kinetic energy is 72% Ga and 14% Ir, and the highest one's 81% S and 18% Ga.", "The remaining notes are on the crystal's structure and ground state.", "At its size, the gap in r²SCAN is typically 20 to 40% too narrow, by our tests, and can be under half the real one."]}, "run_times": {"this_property": ["r²SCAN DFPT Γ-point phonons, permittivity and Born charges with their ground state (5 atoms, 243 k-points, 825-point k-mesh for the density and further k-points of its own for the field's response): 68 s on 16 vCPUs (Intel Xeon)."]}}